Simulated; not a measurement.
{"formula": "SrTiO3", "space_group": "Pm-3m", "property": "point defect", "of": {"defect": "Pm on Sr's site"}, "method": {"name": "r²SCAN supercell at one k-point, searched from several starting structures in PBEsol, corrected for its size, and set against HSE06's band edges, with the energies of the states that are stable or nearly so from a larger supercell of 130 atoms, with the 4f electrons of Pm held in the core, as many as Pm³⁺ has", "program": "VASP 6.6.1, with our DFT code for the band edges and the permittivity, and pydefect 0.10.1 for the correction", "known_error": "This sort of defect wasn't checked systematically, but donors' levels deeper than 0.1 eV were 0.4 eV from measured ones on average, and anion vacancies' 0.6 eV; any level at which the 4f shell of Pm gains or loses an electron is missing, and so is any charge that needs one; formation energies were 0.5 eV off for Schottky and Frenkel pairs, nearly all in halides, and a like calculation of neutral oxygen vacancies was 0.8 eV off; those tests had no larger supercell."}, "notes": ["Charges from +1 to −1 were calculated, in a supercell of 60 atoms whose images lie 9.6 Å apart. There, at one mean-value k-point, away from Γ, VASP relaxed eight defect structures with PBEsol, and then, with r²SCAN, the best at each charge that the defect held. A relaxation stops, often at its first step in the second functional, once it is predicted to gain under 4 meV more in the first or 8 meV in the second, and that gain is counted. One that runs out of steps may have up to 50 meV left. The size correction (after Kumagai and Oba) uses a static permittivity taken as over 200. In our DFT code's perturbation theory with r²SCAN a polar vibration is imaginary, at 87i cm⁻¹, so the crystal has no static permittivity of its own, and that vibration is taken as real and very soft.", "The 4f electrons of Pm are held in the core, so any band edge, level or trapping that they would bring is left out.", "The remaining notes are on the crystal's structure and ground state.", "The gap in r²SCAN is typically 20 to 30% too narrow, by our tests."], "caution": "Some of these results are doubtful; see the notes after them.", "structure": {"cell": {"a": 3.907}, "sites": [["Sr", "1a", 0, 0, 0], ["Ti", "1b", 0.5, 0.5, 0.5], ["O", "3c", 0, 0.5, 0.5]], "relaxed_in": "r²SCAN", "starting_structure": "a measured one from the Crystallography Open Database"}, "values": {"host_band_gap_eV": 3.34, "stable_charges": [1, 0], "further_charges_may_be_stable": true, "transition_levels": [{"charges": "+1/0", "above_valence_band_eV": 3.34, "below_conduction_band_eV": 0.0, "kind": "shallow donor"}], "formation_energy_with_fermi_level_at_valence_band_top_eV": {"+1": -3.39, "0": -0.06}, "formation_energy_with_fermi_level_in_mid_gap_eV": -1.72, "growth_for_these_energies": {"favours_the_defect": "most", "chemical_potentials_from_elements_at_0_K_eV": {"Pm": -2.75, "Sr": -2.42}, "in_equilibrium_with": ["solid Sr₄PmTi₅O₁₅ (structure by analogy)"]}}, "ground_state": {"method": "r²SCAN", "program": "our DFT code", "energy_above_hull_meV_per_atom": 0, "magnetic_order": "none"}, "notes_on_the_results": {"notes": ["The perfect crystal gains by a distortion that a defect or a carrier set off in another calculation, so it is probably unstable at 0 K, and these numbers are for the undistorted form.", "Aligned by the mean electrostatic potential, HSE06's valence-band top lies 0.70 eV below r²SCAN's, and its conduction-band bottom 0.40 eV above r²SCAN's, whose gap is 2.24 eV with the supercell's settings. Unless it is said below, a deep level stays put while those edges move, so its depth changes by that edge's shift.", "With r²SCAN, VASP also relaxed the states that are stable or nearly so in a larger supercell, of 130 atoms whose images lie 12.4 Å apart, and corrected them likewise. That changed their energies by +0.02 eV at +1. The results include those changes, while the structures and any other state's energy are the first cell's. Counting from the valence-band top, the first cell alone gave (+1/0) shallow, under 0.01 eV from the conduction-band bottom by a hydrogen-like model.", "The level (+1/0) is shallow: no deeper state of its electron was found by a search that began in PBEsol, and a hydrogen-like model with a calculated band mass of 0.9 free-electron masses binds it by under 0.01 eV.", "At a charge of +1, it has 12 O at 2.62 to 2.73 Å, where Sr had 12 O at 2.76 Å.", "O₂ is taken as no richer than at 1000 K and 1 bar, and all else is at 0 K. When neutral it costs about nothing, so it mixes freely with the host.", "A DX centre isn't ruled out, since the search has missed that deep state of charge −1 in other such donors. Only the nearest neighbours are listed, so longer bonds may be left out. In such a compound of Ti, HSE06's gap may be too wide as well as too narrow, and the levels' depths err with it. The edges' error also passes into the formation energies of charged states, and of those with a shallow or localised carrier."]}, "run_times": {"this_property": ["Our DFT code, r²SCAN single point (5 atoms, 128 k-points): 6 s on 4 vCPUs (Intel Xeon Platinum 8259CL).", "Our DFT code, HSE06 single point (5 atoms, 128 k-points): 5 s on 16 vCPUs (AMD EPYC).", "Our DFT code, r²SCAN single point with band energies (5 atoms, 500 k-points, bands at 4 k-points): 4 s on 4 vCPUs (AMD EPYC).", "Our DFT code, r²SCAN DFPT Γ-point phonons, permittivity and Born charges with their ground state (5 atoms, 256 k-points, 256-point k-mesh for the density and further k-points of its own for the field's response): 16 s on 4 vCPUs (Intel Xeon 6975P-C).", "pydefect, finite-size charge corrections, 9 runs: 2 to 3 s each on 4 vCPUs, summing to 23 s.", "Its runs, timed or not, include those on the perfect crystal, and any on an element, but not those behind its hull of competing phases."]}}